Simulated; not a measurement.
{"formula": "Ca2LaZn6", "space_group": "P6/mmm", "property": "plasma frequency and Fermi velocity", "method": {"name": "r²SCAN", "program": "The DFT code and BoltzTraP2 26.3.1", "known_error": "In our tests on 28 metals, its plasma frequencies missed the measured ones by 13% in the median and were mostly too high, most of all in the magnets Fe and FeSn, at 1.7 and 2.6 times the measured."}, "notes": ["BoltzTraP2 interpolated the bands from 1464 irreducible k-points. The sums over the Fermi surface are at 300 K, without spin–orbit coupling. The plasma frequency is Drude's, unscreened. All electrons are taken to have one mean free path λ, which isn't calculated. Correlations that make electrons heavier are left out."], "structure": {"cell": {"a": 7.712, "c": 3.873}, "sites": [["Ca", "2c", "1/3", "2/3", 0], ["La", "1a", 0, 0, 0], ["Zn", "6k", 0.337, 0, 0.5]], "relaxed_in": "r²SCAN", "starting_structure": "a calculated one from the Alexandria database"}, "values": {"plasma_frequency_eV": 4.46, "rms_fermi_velocity_1e5_m_per_s": 5.16, "resistivity_times_mean_free_path_1e-16_ohm_m2": 14.1, "lowest_plasma_frequency_eV": 3.89, "highest_plasma_frequency_eV": 5.41, "resistivity_times_mean_free_path_along_best_axis_1e-16_ohm_m2": 10.4, "resistivity_times_mean_free_path_along_worst_axis_1e-16_ohm_m2": 17.2}, "ground_state": {"method": "r²SCAN", "program": "dft", "energy_above_hull_meV_per_atom": 28, "magnetic_order": "none"}, "notes_on_the_results": {"notes": ["The plasma frequency is 3.89 eV in the ab plane and 5.41 along c, with a root mean square of 4.46. On their own k-mesh, these sums have 0.63 states per eV and atom at the Fermi level.", "The resistivity times λ is 17.2 × 10⁻¹⁶ Ω m² in the ab plane and 10.4 along c, with a harmonic mean of 14.1."]}, "run_times": {"this_property": ["r²SCAN single point with band energies, 2 runs (9 atoms, 250 k-points): 16 s (bands at 49 k-points) and 17 s (bands at 108 k-points) on 4 vCPUs (AMD EPYC).", "r²SCAN single point with band energies, 7 runs (9 atoms, 250 k-points): from 10 s (bands at 247 k-points) to 17 s (bands at 320 k-points) on 16 vCPUs (AMD EPYC), summing to 98 s.", "BoltzTraP2, band interpolation and Boltzmann transport, 5 runs (9 atoms, 8 bands): from 9 s (108 irreducible k-points) to 27 s (1,464 irreducible k-points) on 4 vCPUs (AMD EPYC), summing to 68 s.", "Together these used 33 vCPU-minutes."]}}